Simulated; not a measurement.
{"formula": "Ru2Al3", "space_group": "I4/mmm", "property": "core-level binding energy in X-ray photoemission", "of": {"line": "Ru 3d5/2"}, "method": {"name": "HSE06 without the valence electrons' spin–orbit coupling, with a core electron lifted to the Fermi level on one atom in a supercell of 45 atoms, and the valence electrons relaxed (ΔSCF)", "program": "dft", "known_error": "In our tests without moments, this calculation in HSE06 put 15 measured lines of elements past Ti too low by 0.4 to 2.8 eV, so only differences between one element's crystals should be set against measurements."}, "notes": ["The energies are the calculation's own, with no measured line to set their scale. In the supercell, the DFT code's search for a lower state of the electrons was off. Satellites, vibrations and surfaces are left out."], "values": {"binding_energy_from_the_fermi_level_eV": 277.56, "counted_from": "the Fermi level"}, "structure": {"cell": {"a": 3.076, "c": 14.285}, "sites": [["Ru", "4e", 0, 0, 0.3942], ["Al", "2a", 0, 0, 0], ["Al", "4e", 0, 0, 0.1938]], "relaxed_in": "r²SCAN", "starting_structure": "a calculated one from the Materials Project"}, "ground_state": {"method": "r²SCAN", "program": "dft", "energy_above_hull_meV_per_atom": 0, "magnetic_order": "none"}, "notes_on_the_results": {"notes": ["The same calculation in plain r²SCAN gives 279.54 eV. Part of that difference is the core's own, and alike in all of the element's crystals."]}, "run_times": {"this_property": ["HSE06 single point (5 atoms, 675 k-points): 34 s on 16 vCPUs (AMD EPYC).", "HSE06 ΔSCF core-level binding energy from a ground state and a spin-polarised core-hole run (45 atoms, 75 k-points): 17 min on 32 vCPUs (AMD EPYC).", "r²SCAN single point (5 atoms, 675 k-points): 6 s on 4 vCPUs (AMD EPYC).", "r²SCAN ΔSCF core-level binding energy from a ground state and a spin-polarised core-hole run (45 atoms, 75 k-points): 91 s on 16 vCPUs (Intel Xeon).", "Together these used 9.5 vCPU-hours."]}}